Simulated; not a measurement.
{"material": "amorphous Sn₃₈Zn₃₂In₃₀ oxide", "family": "amorphous oxide semiconductors", "design": {"base": "In", "second": "Zn", "second_percent": 32, "third": "Sn", "third_percent": 38, "fourth": null, "fourth_percent": 0}, "nominal_atomic_percent": {"In": 11.86, "O": 60.47, "Sn": 15.02, "Zn": 12.65}, "method": "One cell of this glass, which learned potentials quenched from the melt and DFT then relaxed. One cell's values scatter about the glass's. Springs kept the hot anions from pairing. So fast a quench leaves more disorder than a real glass has, and the composition may really crystallise or unmix. VASP then calculated the cells in r²SCAN+rVV10 at one k-point, without spin. A cell counts as relaxed if no force is over 0.15 eV/Å. A learned potential proposes how the ions follow a strain or a field, and directions in which it slides are pinned. That can leave one cell's modulus a fifth too high. The moduli are Voigt's averages, an upper bound. Neighbours are counted within 1.32 times the cation's usual distance to its three nearest anions, and their means are over the cations. The mean bond length averages each kind of bond's median. The formation energy is from the elements' crystals and molecules, whose runs had their own cutoff and k-meshes, with no correction. The electrons' responses are plain r²SCAN's. ε∞ is from our DFT code, by perturbation theory on a 3×3×3 mesh, with the cells as VASP had relaxed them. The ions' part of κ is VASP's, with Born charges from a finite field at one k-point. The spectrum is VASP's, of independent electrons on a 3×3×3 mesh, with the empty bands raised by HSE06's shift. Tauc's line is fitted where α is 30,000 to 200,000 per cm, and no gap is given where it ends well below the cells' lowest transitions. The index is at 633 nm, from our DFT code's ε∞, with that spectrum's dispersion.", "check_against_measurements": {"summary": "Against measurements on dense films and bulk glasses of oxides and oxynitrides, this method's mean error, and its root-mean-square error in a change, were: density 1% low and 5% (45 cases); Young's modulus 18% low and 21% (29 cases); index 1% high and 3% (34 cases); dielectric constant κ 3% low and 37% (76 cases); Tauc gap 13% low and 23% (31 cases, and 1 with no value). Over amorphous materials of all sorts, they were 1% high and 2% for 50 bond lengths, and 1% high and 13% for 53 coordination numbers. No formation energy or thermal conductivity was compared. Those cases had ε∞ from VASP's finite field at one k-point, so the index and κ with our DFT code's ε∞ haven't been compared with measurements.", "properties": {"density": {"bar": "met", "least_change_taken_as_resolved": "12%"}, "Young's modulus": {"bar": "missed, with an error in a change of 21% (23% among films), against a bar of 11% and 64% for predicting no change", "least_change_taken_as_resolved": "26%"}, "refractive index": {"bar": "missed, with an error in a change of 4.1% among films, against a bar of 3.5% and 19% for predicting no change", "least_change_taken_as_resolved": "7%"}, "dielectric constant κ": {"bar": "missed, with an error in a change of 37% (45% among films), against a bar of 15% and 90% for predicting no change", "least_change_taken_as_resolved": "57%"}, "mean bond length": {"bar": "missed, with an error in a change of 2.7% among films, against a bar of 2% and 22% for predicting no change", "least_change_taken_as_resolved": "4%"}, "mean coordination number": {"bar": "missed, with an error in a change of 13% (15% among films), against a bar of 10% and 69% for predicting no change", "least_change_taken_as_resolved": "17%"}}}, "atoms_in_the_cell": {"In": 12, "O": 60, "Sn": 15, "Zn": 12}, "density_g_per_cm3": 6.466, "youngs_modulus_gpa": 126.661, "mean_coordination": 5.436, "mean_bond_length_angstrom": 2.082, "formation_energy_ev_per_atom": -1.734, "static_dielectric_constant": 16.014, "refractive_index": 2.127, "bulk_modulus_gpa": 119.047, "shear_modulus_gpa": 47.881, "electronic_dielectric_constant": 4.293, "hse06_gap_between_levels_at_gamma_ev": 2.35, "failures": [], "structure_from_the_learned_potential": {"cubic_cell_side_angstrom": 10.815, "positions_angstrom": {"In": [[8.815, 5.657, 1.2], [6.209, 3.692, 9.976], [10.726, 0.638, 0.2], [6.078, 10.692, 0.053], [3.061, 1.926, 9.713], [5.833, 7.39, 10.206], [0.302, 10.522, 5.459], [0.162, 5.006, 9.78], [8.576, 0.208, 8.23], [0.789, 9.845, 8.411], [7.929, 1.7, 5.187], [0.589, 8.172, 3.071]], "O": [[8.881, 3.016, 3.328], [1.887, 6.206, 5.795], [0.418, 4.258, 3.881], [0.958, 0.717, 7.182], [5.831, 3.429, 2.829], [10.432, 8.632, 4.807], [1.221, 3.56, 6.437], [4.013, 7.668, 6.097], [1.814, 9.791, 4.028], [9.5, 6.156, 5.765], [0.729, 6.344, 8.242], [9.665, 9.502, 7.19], [4.861, 7.067, 3.339], [6.289, 5.58, 8.946], [1.72, 5.883, 0.246], [4.712, 9.099, 0.25], [8.958, 1.01, 1.555], [9.335, 0.319, 4.365], [3.535, 1.618, 3.544], [7.517, 7.129, 0.462], [6.097, 1.859, 0.629], [6.904, 0.856, 3.38], [9.893, 1.419, 9.328], [7.66, 8.667, 4.291], [5.567, 5.683, 5.475], [10.463, 9.529, 10.169], [2.326, 6.683, 3.008], [7.69, 3.98, 0.573], [1.724, 9.031, 6.719], [1.999, 8.868, 1.433], [0.856, 1.528, 4.483], [5.11, 8.159, 8.411], [10.368, 6.338, 2.693], [4.797, 0.371, 9.129], [3.87, 2.56, 7.86], [1.882, 0.211, 9.832], [4.226, 9.786, 2.916], [9.864, 4.172, 8.143], [7.227, 9.551, 1.408], [1.432, 3.246, 9.238], [5.825, 2.121, 5.533], [3.573, 4.158, 5.078], [4.4, 6.514, 0.601], [2.25, 8.333, 9.244], [9.202, 1.83, 6.851], [7.892, 3.903, 5.533], [0.929, 1.02, 1.879], [10.469, 4.246, 0.902], [7.137, 7.733, 6.806], [4.184, 3.64, 10.706], [4.606, 10.563, 6.041], [3.538, 1.138, 0.916], [9.788, 9.135, 1.969], [7.641, 9.782, 9.67], [7.812, 5.66, 3.122], [2.57, 3.787, 2.474], [6.78, 2.556, 8.364], [3.621, 5.708, 8.135], [6.986, 0.129, 6.929], [10.034, 6.971, 10.71]], "Sn": [[3.853, 8.014, 1.858], [1.092, 5.131, 2.072], [0.147, 2.421, 7.832], [8.289, 10.139, 2.959], [8.881, 8.104, 5.887], [3.575, 6.199, 4.661], [4.235, 2.776, 1.836], [2.013, 3.062, 4.461], [8.8, 8.663, 0.189], [5.54, 6.487, 7.299], [2.577, 0.055, 2.44], [5.366, 1.348, 7.355], [2.347, 7.264, 7.481], [7.517, 2.464, 1.936], [9.236, 4.854, 4.247]], "Zn": [[1.026, 7.824, 10.713], [3.169, 9.453, 5.439], [10.335, 1.695, 3.074], [5.873, 3.91, 4.776], [0.229, 5.345, 6.654], [6.7, 7.08, 3.728], [3.387, 5.406, 10.2], [5.921, 9.308, 6.965], [5.121, 0.571, 4.259], [2.976, 4.094, 7.164], [8.174, 3.578, 7.445], [3.508, 9.735, 9.65]]}}, "structure_relaxed_by_dft": {"cubic_cell_side_angstrom": 10.798, "positions_angstrom": {"In": [[8.789, 5.65, 1.203], [6.196, 3.675, 9.957], [10.713, 0.651, 0.202], [6.06, 10.67, 0.055], [3.055, 1.916, 9.691], [5.822, 7.37, 10.188], [0.301, 10.52, 5.457], [0.16, 5.013, 9.76], [8.555, 0.22, 8.224], [0.789, 9.836, 8.403], [7.917, 1.699, 5.183], [0.58, 8.161, 3.074]], "O": [[8.867, 3.007, 3.321], [1.882, 6.21, 5.775], [0.42, 4.261, 3.88], [0.98, 0.729, 7.18], [5.82, 3.427, 2.813], [10.419, 8.62, 4.813], [1.231, 3.555, 6.422], [4.016, 7.653, 6.079], [1.806, 9.782, 4.019], [9.485, 6.151, 5.748], [0.737, 6.333, 8.218], [9.656, 9.489, 7.201], [4.846, 7.041, 3.319], [6.294, 5.554, 8.921], [1.716, 5.885, 0.245], [4.703, 9.077, 0.252], [8.942, 1.005, 1.542], [9.315, 0.311, 4.363], [3.516, 1.615, 3.546], [7.499, 7.118, 0.462], [6.092, 1.855, 0.618], [6.89, 0.852, 3.37], [9.887, 1.419, 9.31], [7.641, 8.647, 4.307], [5.597, 5.696, 5.441], [10.437, 9.523, 10.159], [2.309, 6.677, 2.997], [7.679, 3.973, 0.57], [1.733, 9.03, 6.709], [2.0, 8.868, 1.43], [0.838, 1.536, 4.485], [5.087, 8.138, 8.398], [10.342, 6.333, 2.677], [4.787, 0.366, 9.109], [3.876, 2.565, 7.85], [1.872, 0.212, 9.832], [4.231, 9.766, 2.925], [9.847, 4.175, 8.13], [7.211, 9.535, 1.407], [1.436, 3.249, 9.227], [5.814, 2.128, 5.524], [3.58, 4.162, 5.057], [4.399, 6.486, 0.603], [2.242, 8.315, 9.231], [9.207, 1.822, 6.831], [7.891, 3.897, 5.53], [0.937, 1.033, 1.877], [10.454, 4.234, 0.894], [7.14, 7.717, 6.824], [4.169, 3.627, 10.687], [4.592, 10.555, 6.04], [3.548, 1.119, 0.915], [9.767, 9.116, 1.975], [7.618, 9.759, 9.649], [7.791, 5.646, 3.124], [2.567, 3.789, 2.466], [6.779, 2.525, 8.354], [3.628, 5.703, 8.116], [6.985, 0.124, 6.903], [10.006, 6.955, 10.669]], "Sn": [[3.851, 7.999, 1.848], [1.086, 5.128, 2.061], [0.15, 2.427, 7.817], [8.264, 10.105, 2.969], [8.873, 8.094, 5.895], [3.558, 6.196, 4.639], [4.222, 2.768, 1.829], [2.008, 3.06, 4.452], [8.781, 8.653, 0.189], [5.544, 6.473, 7.281], [2.575, 0.045, 2.428], [5.355, 1.337, 7.335], [2.351, 7.26, 7.466], [7.506, 2.455, 1.93], [9.221, 4.842, 4.237]], "Zn": [[1.014, 7.825, 10.702], [3.172, 9.44, 5.413], [10.316, 1.689, 3.06], [5.854, 3.906, 4.76], [0.226, 5.34, 6.629], [6.668, 7.029, 3.813], [3.374, 5.391, 10.176], [5.91, 9.294, 6.97], [5.11, 0.562, 4.244], [2.973, 4.09, 7.163], [8.157, 3.574, 7.439], [3.501, 9.713, 9.632]]}}, "run_times": ["r²SCAN response to a field in our DFT code, 4 runs (99 to 101 atoms): 28 to 36 s each on one H100."]}